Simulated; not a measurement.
{"formula": "Hf3Si2", "space_group": "P4/mbm", "property": "surface energy and work function", "of": {"face": "(2 0 1)", "termination": "Si, with Hf at 0.24 Å beneath it as cut"}, "method": {"name": "r²SCAN on a slab", "program": "dft", "known_error": "In our r²SCAN tests, work functions were 0.2 eV too low on average and up to 0.7 (37 faces of 16 crystals), and five elements' mean surface energies within 21% of measurement; compounds' are untested."}, "notes": ["The surface stress is rough: in our test on one face of a metal, it went from 0.8 to 1.9 N/m with the mesh and the thickness.", "The cut breaks 28.2 Hf–Hf (3.17 to 3.66 Å) and 22.6 Hf–Si (2.72 to 2.79 Å) bonds per nm², for the two new faces together.", "The slab is bare and stoichiometric. A learned potential (PET-OMat) chose its cut and starting positions, from which r²SCAN relaxed it. A reconstruction may have been missed, and no other thickness was tried.", "The values leave out spin–orbit coupling."], "structure": {"cell": {"a": 7.001, "c": 3.659}, "sites": [["Hf", "2a", 0, 0, 0], ["Hf", "4h", 0.1731, 0.6731, 0.5], ["Si", "4g", 0.3765, 0.8765, 0]], "relaxed_in": "r²SCAN", "starting_structure": "a calculated one from the Materials Project", "slab": {"atoms": 50, "thickness_A": 12.6, "surface_cell": {"a": 7.0, "b": 10.13, "gamma": 90.0}}}, "values": {"surface_energy_J_per_m2": 2.12, "work_function_eV": 4.21, "tensile_surface_stress_averaged_over_directions_N_per_m": 1.9, "outer_atoms_move_out_from_slab_middle_A": {"Si": 0.05}}, "ground_state": {"method": "r²SCAN", "program": "dft", "energy_above_hull_meV_per_atom": 0, "magnetic_order": "none"}, "run_times": {"this_property": ["The learned potential PET-OMat, screening and relaxations of candidate slabs, 4 runs (at most 112 atoms): from 29 s (1 face) to 2.1 min (11 faces) on 16 vCPUs, summing to 4.1 min.", "r²SCAN relaxation in a fixed cell, 5 runs (cell with vacuum): from 2.4 min (20 atoms, 60 k-points, 4 steps) to 48 min (60 atoms, 20 k-points, 5 steps) on 16 vCPUs, summing to 75 min.", "r²SCAN single point, 10 runs: from 16 s (10 atoms, 1,200 k-points) to 11 min (60 atoms, 48 k-points, cell with vacuum) on 16 vCPUs (AMD EPYC), summing to 22 min.", "Together these used 27 vCPU-hours.", "These runs were for 5 cuts of its faces together."]}}